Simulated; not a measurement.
{"layers_of": "CuCp", "formula": "CuC5H5", "series": "Only the coverage changes.", "abbreviations": {"Cp": "cyclopentadienyl, C5H5"}, "face": "Cu(111)", "about": "Part of a network of reactions for the thermal atomic layer deposition of Cu on itself. The slab was cut from the crystal at rev-vdW-DF2's lattice (a = 3.608 Å), and is 6.2 Å thick, with its lowest 50% of atoms held. In rev-vdW-DF2's tests of this slab with Cl, CO and an adatom, a finer k-mesh than the energies' moved an energy of adsorption by up to 0.02 eV (1.4%), a wider cell (where the site was the same) by 0.03 eV (2.2%), and more held layers by 0.04 eV (3.0%), where the percentages are of those energies' mean size.", "method": "Plane-wave PAW DFT in our DFT code. rev-vdW-DF2 made the structures and vibrations, from starts that learned potentials proposed, and r²SCAN+rVV10, optB88-vdW and RPBE are single points on those structures. optB88-vdW is close kin to rev-vdW-DF2, so their agreement shows little. RPBE has no dispersion, so it binds large fragments too weakly, to the slab and to each other. A star marks what is adsorbed. Energies are electronic, with no zero-point energy unless they say so. PET-MAD ran with D3 dispersion. The slab is Cu100, with its lowest 50 atoms held, in a cell of 1.41 nm² by 25 Å, with a dipole correction. Its k-mesh is 2×2 shifted for structures and 3×3 shifted for energies, which are extrapolated from a Gaussian smearing of 0.2 eV. Each energy had a search for lower electronic states. rev-vdW-DF2's also tested for a magnet, and the other methods have spin only where it found one. Each layer is the lowest that was found with every copy whole and touching the slab, and with no atom of the slab over about 1.8 Å from its site. It has to repeat with the cell, so an order that doesn't fit is missed. Copies may not come within bonding distance, of about 1.25 single bonds, except by metal, Si or B atoms, or as bare P. Nothing here tests a layer against breaking up, or against a compound of the film. The cell holds only a few copies, and some counts can't pack evenly in it. So where the binding jumps, and by how much, depends on the cell as well as on the ligand. ", "known_errors": ["Against 9 binding energies of H, O and small molecules on Ru, Rh and Ir, derived from measurements, the mean absolute error was 0.33 eV (29% of the mean size) in rev-vdW-DF2, 0.49 (43%) in r²SCAN+rVV10, 0.33 (29%) in optB88-vdW and 0.29 (25%) in RPBE. In rev-vdW-DF2, all of them were too strong. RPBE's error is mostly that of NH₃ and two alkanes, which it binds too weakly or not at all. In rev-vdW-DF2, 7 differences between them of over 0.2 eV (0.61 on average) were 25% off, and 100% had the right sign. So rev-vdW-DF2 missed our pass mark (0.2 eV and 25%, with differences under 50% off and 85% right in sign). Trends between faces are barely tested. No measured case had a halogen, a precursor or a large ligand, or was on Mo or a compound.", "Against the 7 densest layers seen in vacuum on Ru and Rh, the mean absolute error was 0.10 of a layer (17% of the mean size) in rev-vdW-DF2, 0.14 (23%) in r²SCAN+rVV10, 0.10 (17%) in optB88-vdW and 0.08 (14%) in RPBE. Ours end where one more molecule binds by under 30 kT, partly at assumed temperatures, and Cl's and Br's were 56% and 31% too dense in rev-vdW-DF2, though slow sticking may limit the measured ones. Against 2 measured falls of binding with coverage on Ru, the mean absolute error was 0.18 eV (41% of the mean size) in rev-vdW-DF2, 0.15 (34%) in r²SCAN+rVV10, 0.18 (40%) in optB88-vdW and 0.07 (16%) in RPBE. So rev-vdW-DF2 met our pass mark (20% in the layers, and 0.2 eV and 50% in the falls). No measured case was of a large ligand, or on Mo or a compound.", "For 42 random fragments and faces, a search twice as long from another seed differed by 0.010 eV a copy on average over 216 counts (4% of their mean change with coverage), and 0.24 at worst, where no atom of the slab had moved by over 0.8 Å. Where one had, it was 0.037 eV a copy on average over 69 counts (11% of their mean change with coverage), and 0.23 at worst.", "In 54 random cases with no spin in the narrower cells, VASP's r²SCAN+rVV10 gave the changes in a copy's mean energy with coverage within 0.011 eV of this program's on average (2.4% of their mean size), and 0.05 eV at worst."], "search": "At each count the learned potential PET-MAD began 80 to 96 relaxations, of ordered and random arrangements and of changes to the lowest. Another learned potential also ranked the lowest, with short anneals. DFT relaxed up to 5 of each count, and a lower one may exist.", "reaction": "Cu(solid) + 5 CH4(g) → Cu(Cp)* + 7.5 H2(g)", "how_to_read": "A further copy's energy is the mean for those added since the row before. Structures have z from the clean slab's highest atom, and leave out H. Distances between copies leave out H.", "clean_face_in_rev-vdW-DF2": {"sides_Å": [[12.76, 0.0], [-6.38, 11.05]], "repeats_of_its_smallest_cell": 25, "work_function_eV": 5.04, "highest_atoms_Å": "Cu 0.00 1.47 -2.06; Cu -1.28 3.68 -2.06; Cu -2.55 5.89 -2.06; Cu -3.83 8.10 -2.06; Cu -5.10 10.31 -2.06; Cu 2.55 1.47 -2.06; Cu 1.27 3.68 -2.06; Cu 0.00 5.89 -2.06; Cu -1.28 8.10 -2.06; Cu -2.55 10.31 -2.06; Cu 5.10 1.47 -2.06; Cu 3.83 3.68 -2.06; Cu 2.55 5.89 -2.06; Cu 1.27 8.10 -2.06; Cu 0.00 10.31 -2.06; Cu 7.65 1.47 -2.06; Cu 6.38 3.68 -2.06; Cu 5.10 5.89 -2.06; Cu 3.83 8.10 -2.06; Cu 2.55 10.31 -2.06; Cu 10.20 1.47 -2.06; Cu 8.93 3.68 -2.06; Cu 7.65 5.89 -2.06; Cu 6.38 8.10 -2.06; Cu 5.10 10.31 -2.06; Cu 1.27 0.74 0.00; Cu 0.00 2.95 0.00; Cu -1.28 5.16 0.00; Cu -2.55 7.37 0.00; Cu -3.83 9.57 0.00; Cu 3.82 0.74 0.00; Cu 2.55 2.95 0.00; Cu 1.27 5.16 0.00; Cu 0.00 7.37 0.00; Cu -1.28 9.57 0.00; Cu 6.37 0.74 0.00; Cu 5.10 2.95 0.00; Cu 3.82 5.16 0.00; Cu 2.55 7.37 0.00; Cu 1.27 9.57 0.00; Cu 8.93 0.74 0.00; Cu 7.65 2.95 0.00; Cu 6.37 5.16 0.00; Cu 5.10 7.37 0.00; Cu 3.82 9.57 0.00; Cu 11.48 0.74 0.00; Cu 10.20 2.95 0.00; Cu 8.93 5.16 0.00; Cu 7.65 7.37 0.00; Cu 6.37 9.57 0.00"}, "layers": [{"copies": 1, "per_nm²": 0.7, "each_further_copy_eV": {"rev-vdW-DF2": 5.84, "r²SCAN+rVV10": 6.39, "optB88-vdW": 5.76, "RPBE": 6.9, "range": "1.14 eV, 18% of their mean size (0.63 eV without RPBE)", "signs": "agree"}, "in_rev-vdW-DF2": {"copies_by_their_bonds": {"Cu to 3 Cu": 1}, "bonds_to_the_slab_Å": {"Cu–Cu": "2.39 to 2.40"}, "mean_bader_charge_e": 0.02, "work_function_eV": 4.82, "largest_move_of_a_slab_atom_Å": 0.04, "structure_Å": "Cu 10.23 4.41 1.84; C 9.44 3.50 3.68; C 10.87 3.39 3.68; C 11.42 4.71 3.67; C 10.33 5.64 3.66; C 9.11 4.89 3.67"}}, {"copies": 2, "per_nm²": 1.4, "each_further_copy_eV": {"rev-vdW-DF2": 5.67, "r²SCAN+rVV10": 6.14, "optB88-vdW": 5.58, "RPBE": 7.32, "range": "1.74 eV, 28% of their mean size (0.56 eV without RPBE)", "signs": "agree"}, "mean_of_all_copies_eV": {"rev-vdW-DF2": 5.75, "r²SCAN+rVV10": 6.27, "optB88-vdW": 5.67, "RPBE": 7.11}, "in_rev-vdW-DF2": {"copies_by_their_bonds": {"Cu to 3 Cu": 1, "C to 1 Cu (×2); Cu to 3 Cu": 1}, "bonds_to_the_slab_Å": {"Cu–Cu": "2.43 to 2.47", "C–Cu": "2.27 to 2.37"}, "to_the_nearest_other_copy_Å": "2.50", "contacts_of_bonding_length_between_copies": {"Cu–Cu": 1}, "mean_bader_charge_e": -0.07, "work_function_eV": 4.47, "largest_move_of_a_slab_atom_Å": 0.2, "structure_Å": "Cu 12.78 -0.04 1.94; C 11.30 0.57 3.48; C 12.25 1.62 3.30; C 13.54 1.13 3.65; C 13.40 -0.23 4.06; C 12.01 -0.57 3.95; Cu 7.67 8.84 1.89; C 9.30 5.74 2.36; C 8.04 6.02 2.93; C 8.04 7.37 3.39; C 9.31 7.94 3.07; C 10.10 6.94 2.41"}}, {"copies": 3, "per_nm²": 2.1, "each_further_copy_eV": {"rev-vdW-DF2": 5.69, "r²SCAN+rVV10": 6.16, "optB88-vdW": 5.6, "RPBE": 7.52, "range": "1.92 eV, 31% of their mean size (0.56 eV without RPBE)", "signs": "agree"}, "mean_of_all_copies_eV": {"rev-vdW-DF2": 5.73, "r²SCAN+rVV10": 6.23, "optB88-vdW": 5.65, "RPBE": 7.25}, "in_rev-vdW-DF2": {"copies_by_their_bonds": {"Cu to 3 Cu": 2, "C to 1 Cu (×2); Cu to 3 Cu": 1}, "bonds_to_the_slab_Å": {"Cu–Cu": "2.45 to 2.51", "C–Cu": "2.31"}, "to_the_nearest_other_copy_Å": "2.29 to 2.55", "contacts_of_bonding_length_between_copies": {"Cu–Cu": 3, "C–Cu": 1}, "mean_bader_charge_e": -0.11, "work_function_eV": 4.3, "largest_move_of_a_slab_atom_Å": 0.16, "structure_Å": "Cu 12.68 -0.11 2.02; C 10.90 0.98 3.08; C 12.15 1.31 3.68; C 12.71 0.11 4.20; C 11.81 -0.97 3.90; C 10.69 -0.42 3.21; Cu -3.73 10.95 1.96; C -3.26 12.91 2.96; C -3.74 14.16 2.45; C -2.61 14.96 2.14; C -1.42 14.17 2.40; C -1.84 12.93 2.93; Cu 7.71 8.82 1.93; C 10.87 8.79 2.86; C 10.37 7.50 2.57; C 9.04 7.40 3.12; C 8.74 8.64 3.75; C 9.86 9.53 3.55"}}, {"copies": 4, "per_nm²": 2.8, "each_further_copy_eV": {"rev-vdW-DF2": 5.72, "r²SCAN+rVV10": 6.34, "optB88-vdW": 5.54, "RPBE": 6.97, "range": "1.43 eV, 23% of their mean size (0.80 eV without RPBE)", "signs": "agree"}, "mean_of_all_copies_eV": {"rev-vdW-DF2": 5.73, "r²SCAN+rVV10": 6.26, "optB88-vdW": 5.62, "RPBE": 7.18}, "in_rev-vdW-DF2": {"copies_by_their_bonds": {"Cu to 3 Cu": 2, "C to 1 Cu; Cu to 3 Cu": 2}, "bonds_to_the_slab_Å": {"Cu–Cu": "2.39 to 2.57", "C–Cu": "2.32 to 2.38"}, "to_the_nearest_other_copy_Å": "2.53 to 3.68", "contacts_of_bonding_length_between_copies": {"Cu–Cu": 3}, "mean_bader_charge_e": -0.11, "work_function_eV": 4.46, "largest_move_of_a_slab_atom_Å": 0.19, "structure_Å": "Cu 12.89 -0.02 2.04; C 13.03 -0.20 4.27; C 11.70 -0.53 3.85; C 11.13 0.63 3.26; C 12.10 1.68 3.31; C 13.27 1.17 3.93; Cu 2.57 6.00 1.89; C 2.19 5.40 3.97; C 1.59 6.68 3.77; C 2.62 7.61 3.45; C 3.86 6.91 3.46; C 3.60 5.55 3.79; Cu -3.71 11.08 1.90; C -2.26 11.64 3.28; C -2.25 13.04 2.98; C -1.00 13.37 2.43; C -0.20 12.17 2.40; C -0.97 11.12 2.93; Cu 7.80 8.83 1.94; C 9.19 5.69 2.38; C 7.93 6.03 2.93; C 8.00 7.35 3.45; C 9.32 7.85 3.21; C 10.06 6.83 2.53"}}, {"copies": 5, "per_nm²": 3.5, "each_further_copy_eV": {"rev-vdW-DF2": 6.35, "r²SCAN+rVV10": 6.94, "optB88-vdW": 6.23, "RPBE": 8.17, "range": "1.94 eV, 28% of their mean size (0.71 eV without RPBE)", "signs": "agree"}, "mean_of_all_copies_eV": {"rev-vdW-DF2": 5.85, "r²SCAN+rVV10": 6.4, "optB88-vdW": 5.74, "RPBE": 7.38}, "in_rev-vdW-DF2": {"copies_by_their_bonds": {"Cu to 3 Cu": 4, "C to 1 Cu (×2); Cu to 3 Cu": 1}, "bonds_to_the_slab_Å": {"Cu–Cu": "2.37 to 2.62", "C–Cu": "2.29 to 2.30"}, "to_the_nearest_other_copy_Å": "2.16 to 3.49", "contacts_of_bonding_length_between_copies": {"Cu–Cu": 3, "C–Cu": 2}, "mean_bader_charge_e": -0.09, "work_function_eV": 4.57, "largest_move_of_a_slab_atom_Å": 0.14, "structure_Å": "Cu 2.69 0.12 1.94; C 2.18 1.42 3.66; C 1.53 0.17 3.83; C 2.54 -0.83 3.97; C 3.81 -0.20 3.87; C 3.59 1.20 3.69; Cu 7.61 4.36 2.00; C 7.19 6.27 3.01; C 7.70 7.47 2.43; C 6.59 8.28 2.06; C 5.38 7.54 2.36; C 5.77 6.33 2.96; Cu 8.82 2.17 2.10; C 6.54 3.33 4.55; C 7.15 2.27 5.23; C 7.39 1.22 4.32; C 6.96 1.63 3.04; C 6.42 2.99 3.17; Cu -2.55 4.32 1.96; C -2.70 3.47 4.15; C -2.25 2.21 3.62; C -0.98 2.43 3.01; C -0.66 3.80 3.13; C -1.72 4.46 3.85; Cu 1.29 7.07 1.90; C 2.03 8.70 3.36; C 0.64 8.90 3.13; C -0.05 7.72 3.53; C 0.92 6.79 4.02; C 2.21 7.40 3.91"}}, {"copies": 7, "per_nm²": 5.0, "each_further_copy_eV": {"rev-vdW-DF2": 6.61, "r²SCAN+rVV10": 7.25, "optB88-vdW": 6.43, "RPBE": 8.65, "range": "2.22 eV, 31% of their mean size (0.82 eV without RPBE)", "signs": "agree"}, "mean_of_all_copies_eV": {"rev-vdW-DF2": 6.07, "r²SCAN+rVV10": 6.64, "optB88-vdW": 5.94, "RPBE": 7.74}, "in_rev-vdW-DF2": {"copies_by_their_bonds": {"Cu to 3 Cu": 6, "C to 1 Cu (×2); Cu to 3 Cu": 1}, "bonds_to_the_slab_Å": {"Cu–Cu": "2.38 to 2.72", "C–Cu": "2.19 to 2.37"}, "to_the_nearest_other_copy_Å": "2.47 to 3.13", "contacts_of_bonding_length_between_copies": {"Cu–Cu": 6}, "mean_bader_charge_e": -0.07, "work_function_eV": 4.76, "largest_move_of_a_slab_atom_Å": 0.15, "structure_Å": "Cu -2.38 4.28 2.01; C -1.73 5.18 3.97; C -2.56 4.10 4.32; C -1.99 2.89 3.79; C -0.79 3.26 3.11; C -0.63 4.67 3.22; Cu 7.40 10.59 2.09; C 4.89 9.63 3.22; C 5.43 9.03 4.35; C 6.43 9.88 4.88; C 6.53 11.04 4.07; C 5.56 10.89 3.01; Cu -2.87 10.29 2.07; C -1.17 9.22 2.88; C -1.40 10.35 3.71; C -2.68 10.20 4.31; C -3.24 8.96 3.86; C -2.30 8.35 2.98; Cu 7.88 4.33 2.02; C 6.51 5.16 3.34; C 7.55 6.14 3.28; C 7.14 7.18 2.40; C 5.83 6.86 1.93; C 5.46 5.59 2.48; Cu 1.51 6.78 1.97; C 1.30 6.29 5.39; C 0.73 7.43 4.80; C 1.60 7.89 3.77; C 2.73 6.97 3.73; C 2.52 6.00 4.74; Cu 2.62 1.55 2.12; C 3.93 2.84 3.53; C 2.53 3.18 3.38; C 1.91 2.88 4.65; C 2.87 2.38 5.51; C 4.12 2.34 4.83; Cu 9.02 2.12 2.09; C 8.43 1.15 5.36; C 8.75 0.17 4.41; C 8.10 0.51 3.18; C 7.35 1.73 3.42; C 7.58 2.11 4.77"}}], "denser_layers": "With 8 copies PET-MAD's relaxations left no such layer: two copies came within bonding distance (21 starts); a copy rose out of contact with the slab (11 starts). DFT didn't try that count. So the last row is where the search ended, and a real layer may saturate before or after it.", "whether_the_methods_agree_on_further_copies": {"margin_eV": 0.05, "on_each_member's_sign": {"agree": 6, "disagree": 0}, "on_each_pair's_order": {"agree": 9, "disagree": 5, "too_close_to_tell": 1}}, "run_times": ["a search for a fragment's layers with the learned potential PET-MAD (199 atoms): 5,804 s on 16 vCPUs (AMD EPYC).", "anneals by molecular dynamics, and relaxations with a learned potential, and not DFT, 6 runs (111 to 177 atoms): 101 to 157 s each on one shared H100.", "relaxations with a learned potential, and not DFT, 6 runs (111 to 177 atoms): 2 to 5 s each on one shared H100.", "rev-vdW-DF2 relaxation of a slab in our DFT code, 27 runs (100 to 177 atoms): 52 to 1,863 s each on 16 vCPUs (AMD EPYC, Intel Xeon).", "rev-vdW-DF2 single point on a slab in our DFT code, with a search for lower electronic states, 5 runs (100 to 133 atoms): 39 to 1,065 s each on 16 vCPUs (AMD EPYC, Intel Xeon).", "r²SCAN+rVV10 single point on a slab in our DFT code, with a search for lower electronic states, 7 runs (100 to 177 atoms): 264 to 1,095 s each on 16 vCPUs (AMD EPYC, Intel Xeon).", "optB88-vdW single point on a slab in our DFT code, with a search for lower electronic states, 7 runs (100 to 177 atoms): 129 to 412 s each on 16 vCPUs (AMD EPYC, Intel Xeon).", "RPBE single point on a slab in our DFT code, with a search for lower electronic states, 7 runs (100 to 177 atoms): 94 to 141 s each on 16 vCPUs (AMD EPYC, Intel Xeon).", "a run of our DFT code that needed more memory, 3 runs (144 to 177 atoms): 562 to 1,027 s each on 16 vCPUs (AMD EPYC).", "rev-vdW-DF2 single point on a slab in our DFT code, with a search for lower electronic states, 3 runs (144 to 177 atoms): 331 to 411 s each on 32 vCPUs (AMD EPYC)."]}